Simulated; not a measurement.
{"formula": "K3CeU3Se8", "space_group": "R-3m", "property": "plasma frequency and Fermi velocity", "method": {"name": "r²SCAN+rVV10", "program": "The DFT code and BoltzTraP2 26.3.1", "known_error": "In our tests on 28 metals, its plasma frequencies missed the measured ones by 13% in the median and were mostly too high, most of all in the magnets Fe and FeSn, at 1.7 and 2.6 times the measured."}, "notes": ["BoltzTraP2 interpolated the bands from 320 irreducible k-points. The sums over the Fermi surface are at 300 K, without spin–orbit coupling. The plasma frequency is Drude's, unscreened. All electrons are taken to have one mean free path λ, which isn't calculated. Correlations that make electrons heavier are left out.", "In reality an actinide's 5f bands are much changed by spin–orbit coupling and by correlation, which are left out, so these figures are only a rough guide wherever those bands reach the Fermi level.", "These are the figures of the magnetic order that is given, and can change much with that order.", "Where Ce's 4f states lie at the Fermi level, their correlation can make the real velocity and plasma frequency far lower.", "The remaining notes are on the crystal's structure and ground state.", "r²SCAN leaves the 4f electron of trivalent Ce at the Fermi level, which can make an insulator a metal. A partly filled 4f shell has several states in r²SCAN, and a calculation can end in one that is up to 0.1 eV per atom above the lowest.", "A partly filled 5f shell has several states in r²SCAN, and a calculation can end in one that is up to 0.1 eV per atom above the lowest, with another gap and another ranking of the magnetic orders.", "The ground state's moments on uranium are the spins alone, without the orbital moments that spin–orbit coupling brings. The real moments on uranium, and their order, may be quite different, or they may vanish.", "r²SCAN puts the filled 5f levels of uranium too high and the empty ones too low, which can close a gap, and then makes its magnetic order unreliable.", "r²SCAN+rVV10 can give a metal moments that are too large, or that the real one lacks, and can choose the wrong order."], "caution": "Some of these results are doubtful; see the notes after them.", "structure": {"cell": {"a": 8.533, "c": 22.748}, "sites": [["K", "9d", 0.5, 0, 0.5], ["Ce", "3a", 0, 0, 0], ["U", "9e", 0.5, 0, 0], ["Se", "6c", 0, 0, 0.2632], ["Se", "18h", 0.1631, 0.8369, 0.5969]], "relaxed_in": "r²SCAN+rVV10", "starting_structure": "a calculated one from the Alexandria database"}, "values": {"plasma_frequency_eV": 0.86, "rms_fermi_velocity_1e5_m_per_s": 1.75, "resistivity_times_mean_free_path_1e-16_ohm_m2": 121, "lowest_plasma_frequency_eV": 0.04, "highest_plasma_frequency_eV": 1.05, "resistivity_times_mean_free_path_along_best_axis_1e-16_ohm_m2": 80.7, "resistivity_times_mean_free_path_along_worst_axis_1e-16_ohm_m2": null, "spin_polarisation_of_current_percent": 100}, "ground_state": {"method": "r²SCAN+rVV10", "program": "dft", "energy_above_hull_meV_per_atom": 17, "magnetic_order": "ferromagnetic", "kind_of_order_is_decided_in_this_method": false}, "notes_on_the_results": {"notes": ["The plasma frequency is 1.05 eV in the ab plane and 0.04 along c, with a root mean square of 0.86.", "The resistivity times λ is 80.7 × 10⁻¹⁶ Ω m² in the ab plane and 35000 along c, with a harmonic mean of 121. A product of over 999 isn't given as a value, since it is only rough, and the k-mesh's noise can make it far too low.", "The mean plasma frequency is 0.86 eV for the majority spin and 0.00 eV for the minority spin, which add in squares. In these sums the two spins have 0.29 and 0.00 states per eV and atom. With one relaxation time, the current's spin polarisation is 100%, in favour of the majority spin.", "A plasma frequency under 0.2 eV may be mostly the k-mesh's noise.", "The remaining notes are on the crystal's structure and ground state.", "The magnetic order is undecided, since the lowest states are too close to rank with confidence.", "A distortion to a lower symmetry strains the crystal by up to 0.2%, which is averaged out in the structure that is given."]}, "run_times": {"this_property": ["r²SCAN+rVV10 single point with band energies, 6 runs (15 atoms, 192 k-points, spin-polarised): from 11 min (bands at 320 k-points) to 16 min (bands at 139 k-points) on 16 vCPUs (Intel Xeon), summing to 81 min.", "r²SCAN+rVV10 single point with band energies, 5 runs (15 atoms, 192 k-points, spin-polarised): from 17 min (bands at 46 k-points) to 23 min (bands at 320 k-points) on 32 vCPUs (Intel Xeon), summing to 97 min.", "BoltzTraP2, band interpolation and Boltzmann transport, 3 runs (15 atoms, 8 bands): from 2 s (46 irreducible k-points) to 5 s (139 irreducible k-points) on 4 vCPUs (Intel Xeon), summing to 10 s.", "Together these used 73 vCPU-hours."]}}